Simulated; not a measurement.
{"formula": "NaAsS2", "space_group": "P2_1/c", "property": "the gap in a hybrid made for molecules, with unscreened exchange at long range", "method": {"name": "a long-range corrected hybrid, starting from the crystal as relaxed in r²SCAN", "program": "dft", "settings": {"hybrid": "LC-wPBE"}, "run_in": "LC-ωPBE", "as_run": ["The DFT code calculated the crystal as relaxed in r²SCAN, with no atom moved, in LC-ωPBE, which has no exact exchange at short range and 100% at long range, on PBE."], "in_general": "CAM-B3LYP (Yanai et al., 2004) and LC-ωPBE (Vydrov and Scuseria, 2006) lack a crystal's screening. Spin–orbit coupling and zero-point motion are left out. Allowing for those, in our tests CAM-B3LYP's gaps were 1 to 3 eV too wide in semiconductors and main-group oxides, and LC-ωPBE's 4 to 5, reaching 5 and 7 with partly filled d shells. CAM-B3LYP was within about 1 eV in alkali halides and alkaline-earth fluorides. The DFT code gives the levels and the moments. Our own scripts find the band edges, taking levels between the k-mesh's points from a like hybrid of shorter range."}, "notes": ["The DFT code calculated the crystal as relaxed in r²SCAN, with no atom moved, in LC-ωPBE, which has no exact exchange at short range and 100% at long range, on PBE."], "values": {"band_gap_by_LC-ωPBE_in_eV": 6.53}, "structure": {"cell": {"a": 5.855, "b": 11.526, "c": 5.608, "beta": 90.65}, "sites": [["Na", "4e", -0.0013, 0.1248, 0.2631], ["As", "4e", 0.4423, 0.1444, 0.7499], ["S", "4e", 0.0725, 0.1258, 0.7644], ["S", "4e", 0.4942, 0.6606, 0.1605]], "relaxed_in": "r²SCAN", "starting_structure": "a measured one from the Crystallography Open Database"}, "notes_on_the_results": {"notes": ["Band gap (LC-ωPBE): 6.53 eV, direct, at the zone-boundary point k = (0.5, 0, 0). r²SCAN's own gap is 1.55 eV, and direct. Here k is in the reciprocal axes of the conventional cell."]}, "run_times": {"this_calculation": ["LC-ωPBE single point (16 atoms, 24 k-points): 74 s on 16 vCPUs (AMD EPYC).", "The DFT code, double-range-separated hybrid single point with band energies (16 atoms, 24 k-points, bands at 5 k-points): 2.2 min on 16 vCPUs (Intel Xeon).", "Together these used 55 vCPU-minutes."]}}